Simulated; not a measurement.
{"formula": "InCl", "space_group": "Cmcm", "property": "Pockels effect", "method": {"name": "the symmetry of the structure as r²SCAN+rVV10 relaxed it, within 0.03 Å", "program": "dft", "known_error": "It is exact for that structure, but the relaxation can lose a weak distortion, and can't find one that the starting structure's symmetry forbids."}, "notes": ["The remaining notes are on the crystal's structure and ground state.", "The gap of a halide in r²SCAN+rVV10 is typically 25 to 35% too narrow, by our tests."], "structure": {"cell": {"a": 4.187, "b": 12.122, "c": 4.434}, "sites": [["In", "4c", 0, 0.1075, 0.25], ["Cl", "4c", 0, 0.3395, 0.25]], "relaxed_in": "r²SCAN+rVV10", "starting_structure": "a calculated one from the Materials Project"}, "values": {"largest_r_pm_per_V": 0.0, "largest_n3r_pm_per_V": 0.0, "largest_n3r_over_the_permittivity_along_the_field_pm_per_V": 0.0}, "ground_state": {"method": "r²SCAN+rVV10", "program": "dft", "energy_above_hull_meV_per_atom": 7, "magnetic_order": "none"}, "notes_on_the_results": {"notes": ["It is zero, since the crystal has an inversion centre.", "The remaining notes are on the crystal's structure and ground state.", "The crystal's relaxation began in space group Cmc2_1 with 4 atoms in the primitive cell, and ended within 0.03 Å of the higher symmetry of space group Cmcm."]}}